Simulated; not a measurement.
{"reaction": "Ga(OiPr) → GaH + Me2CO", "what": "β-Hydride elimination from OiPr in isopropoxogallium, in the gas", "ligands": {"OiPr": "isopropoxo"}, "about": "Each species is calculated as one uncharged molecule in vacuum, in its lowest form found, whatever its form in a real solid, liquid or vapour. Molecules are chosen to fill series, and some have never been made.", "series": ["β-Hydride elimination from OiPr in M(OiPr), in the gas", "β-Hydride elimination from X in GaX, in the gas"], "method": {"program": "The DFT code, in Gaussian basis sets, with all electrons and scalar relativity (X2C).", "structures": "Shapes, conformers and spins were searched with the learned potential OrbMol-v2. The lowest few of each spin were then relaxed in PBE0-D3(BJ), which also gave the harmonic vibrations. That used x2c-TZVPPall on C and H, and the energies' basis on other atoms.", "energies": "Single points on those structures, each with a search for lower electronic states, in x2c-TZVPPall (quadruple zeta from K on) with added diffuse functions, and with no counterpoise correction. Open shells are unrestricted, and so is a singlet where that lowers it. Each species has the spin that is lowest in ωB97M-V, which is the main method. ωB97M(2) is a double hybrid.", "CCSD(T)": "On restricted Hartree–Fock orbitals, in x2c-TZVPPall, plus MP2's change on going to x2c-QZVPPall with added diffuse functions. Hf to Hg instead have cc-pwCVTZ-PP and cc-pwCVQZ-PP, with core potentials. The valence is correlated, with any shells just under it, and the rest is frozen. It isn't extrapolated to a complete basis.", "thermal_terms": "An ideal gas at 1 bar, of rigid rotors with PBE0-D3(BJ)'s unscaled harmonic vibrations. The entropy of modes under about 100 cm⁻¹ is damped by Grimme's formula. Only one conformer counts, so entropies and free energies of floppy molecules are rough. All the methods share these terms, and the spin–orbit shift.", "charges_and_bond_orders": "Intrinsic charges and spin populations come from the DFT code's own form of intrinsic atomic orbitals, and bond orders are Wiberg–Mayer indices in similar orbitals.", "spin_orbit_coupling": "Only degenerate radicals' first-order lowering is counted, from their PBE0 orbitals, or for a free atom from the DFT code's built-in PBE atom."}, "check_against_measurements": "This kind of step is unchecked, as the check had no such case. On 16 measured enthalpies of reductive elimination (of H2, CH4, SiH4 or a halogen, mostly from groups 13 and 14), ωB97M-V is off by a mean of 11 kJ/mol (3.7%), and passes the marks that were set beforehand.", "check_of_the_search": "Of 139 random reactions that were searched again, with 2.5 times the effort and other random starts, 0 of 263 species and 2 of 32 saddles came out over 4 kJ/mol lower. The largest fall in a barrier was 41 kJ/mol (13%). The reaction enthalpies moved by a mean of 0.1 kJ/mol (0.04%). That leaves out 1 whose repeat hadn't ended.", "products_less_reactants": {"enthalpy_at_298_K_kJ_per_mol": {"ωB97M-V": 175.8, "PBE0-D3(BJ)": 182.3, "r²SCAN-D4": 186.3, "ωB97M(2)": 183.8, "CCSD(T)": 182.4}, "agreement": "The 5 values agree on its sign. They span 11 kJ/mol, or 6% of ωB97M-V's.", "its_parts_kJ_per_mol": {"ωB97M-V electronic energy": 197.0, "spin–orbit shift": 0.0, "PBE0-D3(BJ) zero-point energy": -25.9, "heating to 298 K": 4.7}, "PBE0-D3(BJ)_entropy_at_298_K_J_per_mol_K": 143, "ωB97M-V_Gibbs_energy_at_1_bar_kJ_per_mol": {"298 K": 133, "500 K": 103, "700 K": 73}, "D3(BJ)_dispersion's_part_of_PBE0's_value_kJ_per_mol": 8.4}, "barrier": {"path": "One step, in the reactant's spin, in which a hydrogen moves from the ligand's β carbon to the centre, through a four-membered ring. No other mechanism was searched, and one may be faster.", "no_result": "The learned potential OrbMol-v2 found a saddle point, but neither PBE0-D3(BJ) nor ωB97M-V gave one from it that joins these reactants and products. That doesn't show that there is none."}, "species": [{"species": "Ga(OiPr)", "name": "isopropoxogallium", "formula": "C3H7GaO", "spin": "singlet", "spins_tried": ["singlet", "triplet"], "starts_relaxed": {"by the learned potential": 30, "by DFT, until clearly higher": 2}, "in_PBE0-D3(BJ)": {"bonds_to_the_centre": [{"ligand": "OiPr", "count": 1, "distances_Å": {"Ga–O": 1.789}, "bond_order": 1.02, "relaxed_force_constant_N_per_m": 284, "ligand's_intrinsic_charge_e": -0.41}], "centre's_charge_e": {"intrinsic": 0.41, "Bader": 0.68}, "dipole_moment_D": 0.63, "highest_filled_level_eV": -7.05, "orbital_gap_eV": 6.07, "zero_point_energy_kJ_per_mol": 254.8, "entropy_at_298_K_J_per_mol_K": 352, "strongest_harmonic_infrared_bands_[cm⁻¹,km/mol]": [[1032, 116], [1177, 46], [1200, 261], [3119, 71], [3131, 50]], "atoms_Å": "Ga 0.000 0.000 0.000; C 2.183 -3.116 -0.145; C 1.164 -2.734 0.913; C 1.831 -2.349 2.222; O 0.345 -1.697 0.452; H 2.859 -2.278 -0.337; H 2.780 -3.972 0.175; H 1.681 -3.373 -1.079; H 0.519 -3.604 1.099; H 1.081 -2.066 2.962; H 2.501 -1.499 2.067; H 2.417 -3.178 2.624"}}, {"species": "GaH", "name": "gallium monohydride", "formula": "HGa", "spin": "singlet", "spins_tried": ["singlet", "triplet"], "starts_relaxed": {"by the learned potential": 14, "by DFT, until clearly higher": 2}, "in_PBE0-D3(BJ)": {"bonds_to_the_centre": [{"ligand": "H", "count": 1, "distances_Å": {"Ga–H": 1.674}, "bond_order": 0.96, "relaxed_force_constant_N_per_m": 145, "ligand's_intrinsic_charge_e": -0.2}], "centre's_charge_e": {"intrinsic": 0.2, "Bader": 0.51}, "dipole_moment_D": 0.47, "highest_filled_level_eV": -5.97, "orbital_gap_eV": 4.27, "zero_point_energy_kJ_per_mol": 9.4, "entropy_at_298_K_J_per_mol_K": 200, "strongest_harmonic_infrared_bands_[cm⁻¹,km/mol]": [[1572, 852]], "atoms_Å": "Ga 0.000 0.000 0.000; H -1.279 0.527 0.943"}}, {"species": "Me2CO", "name": "acetone", "formula": "C3H6O", "smiles": "CC(C)=O", "spin": "singlet"}], "run_times": ["search over shapes, conformers and spins, with the learned potential OrbMol-v2, 3 runs (2 to 12 atoms): 13 to 30 s each on 4 vCPUs (AMD EPYC, Intel Xeon).", "PBE0-D3(BJ) relaxations and vibrations, in the DFT code, 3 runs (2 to 12 atoms): 15 to 126 s each on 4 vCPUs (AMD EPYC).", "single points in four functionals, with PBE0's charges and bond orders, in the DFT code, 3 runs (2 to 12 atoms): 22 to 86 s each on 4 vCPUs (AMD EPYC).", "CCSD(T) in a triple-zeta basis, and MP2 in a quadruple-zeta one, in the DFT code (12 atoms): 45 s on 16 vCPUs (AMD EPYC).", "CCSD(T) in a triple-zeta basis, and MP2 in a quadruple-zeta one, in the DFT code (2 atoms): 5 s on 4 vCPUs (AMD EPYC).", "CCSD(T) in a triple-zeta basis, and MP2 in a quadruple-zeta one, in the DFT code (10 atoms): 11 s on 8 vCPUs (AMD EPYC).", "search for the saddle point, with the learned potential OrbMol-v2 (12 atoms): 52 s on 4 vCPUs (Intel Xeon).", "PBE0-D3(BJ) saddle search and vibrations, in the DFT code (12 atoms): 62 s on 4 vCPUs (AMD EPYC).", "ωB97M-V saddle search, relaxations and vibrations, in the DFT code (12 atoms): 337 s on 8 vCPUs (AMD EPYC)."]}